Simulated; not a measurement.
{"formula": "La6Sb2PSe3", "space_group": "C2/m", "property": "relaxed structure and formation energy", "method": {"name": "r²SCAN+rVV10", "program": "dft"}, "notes": ["A learned potential took the relaxation's first steps, and DFT finished it. No distortion of lower symmetry was looked for, except any that an order of spins or orbitals brings, so the crystal may be unstable against one.", "The values with spin–orbit coupling rest on a further run, with no atom moved. All the others leave it out.", "The hull is built from a list of measured and predicted phases of these elements, in the same method. Most of those were relaxed by a learned potential and then loosely by DFT, which in a few left the potential's cell as it was.", "The states at the Fermi level are averaged over about 0.1 eV.", "A label such as La1 counts that element's sites, in the structure's order.", "The formation energy is relative to double hcp La, rhombohedral Sb, black P (measured enthalpies usually start from red P or else from white P, which lies higher) and trigonal Se.", "Our list of phases has no other structure of this formula, so none was compared."], "values": {"formation_energy_eV_per_atom": -1.961, "energy_above_hull_meV_per_atom": 25, "cohesive_energy_eV_per_atom": 5.51, "band_gap_eV": 0.0, "states_at_fermi_level_per_eV_per_atom": 0.39, "unenhanced_sommerfeld_coefficient_mJ_per_K2_per_mol_of_atoms": 0.92, "density_g_per_cm3": 6.15, "volume_Å3_per_atom": 30.27, "magnetic_order": "none", "formation_energy_with_spin_orbit_eV_per_atom": -1.962, "band_gap_with_spin_orbit_eV": 0.0, "states_at_fermi_level_with_spin_orbit_per_eV_per_atom": 0.39, "dimensions_of_bonding": 3, "is_polar": false, "nearest_neighbours_Å": {"La–P": 3.0, "La–Se": 3.05, "La–Sb": 3.17}, "neighbours": {"La1": "1 P at 3.00 Å, 3 Se (2 at 3.07 and 1 at 3.19 Å) and 2 Sb at 3.17 Å [LaPSe₃, with angles of 88, 92, 94 and 178°]", "La2": "3 Se (1 at 3.05 and 2 at 3.07 Å) and 3 Sb (2 at 3.17 and 1 at 3.18 Å)", "La3": "2 P at 3.02 Å, 3 Se (1 at 3.11 and 2 at 3.22 Å) and 1 Sb at 3.17 Å", "Sb": "6 La (5 at 3.17 and 1 at 3.18 Å) [octahedron, angles 86 to 92°]", "P": "6 La (2 at 3.00 and 4 at 3.02 Å) [PLa₆ octahedron, angles 86 to 94°]", "Se1": "6 La (2 at 3.05 and 4 at 3.22 Å) [SeLa₆ octahedron, angles 86 to 94°]", "Se2": "6 La (4 at 3.07, 1 at 3.11 and 1 at 3.19 Å) [SeLa₆ octahedron, angles 86 to 93°]"}, "lowest_mixture_of_other_formulas": [{"formula": "La3PSe2", "space_group": "C2/m", "share_of_atoms": 0.4, "formation_energy_eV_per_atom": -2.187, "structure_is_by_analogy": true}, {"formula": "La6Sb5Se", "space_group": "C2/m", "share_of_atoms": 0.4, "formation_energy_eV_per_atom": -1.66, "structure_is_from": "Alexandria"}, {"formula": "La6PSe5", "space_group": "C2/m", "share_of_atoms": 0.2, "formation_energy_eV_per_atom": -2.236, "structure_is_from": "Alexandria"}], "energy_above_that_mixture_meV_per_atom": 25}, "structure": {"cell": {"a": 19.174, "b": 4.403, "c": 8.828, "beta": 102.9}, "sites": [["La", "4i", 0.1603, 0, 0.0733], ["La", "4i", 0.1632, 0, 0.5903], ["La", "4i", 0.4972, 0, 0.2331], ["Sb", "4i", 0.3335, 0, 0.6658], ["P", "2a", 0, 0, 0], ["Se", "2c", 0, 0, 0.5], ["Se", "4i", 0.3311, 0, 0.1646]], "relaxed_in": "r²SCAN+rVV10", "before_relaxation": {"source": "a calculated one from the Alexandria database", "space_group": "C2/m", "cell": {"a": 19.252, "b": 4.416, "c": 8.852, "beta": 102.92}, "sites": [["La", "4i", 0.1598, 0, 0.0723], ["La", "4i", 0.1627, 0, 0.5899], ["La", "4i", 0.4974, 0, 0.2322], ["Sb", "4i", 0.3333, 0, 0.6662], ["P", "2a", 0, 0, 0], ["Se", "2c", 0, 0, 0.5], ["Se", "4i", 0.3312, 0, 0.1651]]}}, "notes_on_the_results": {"notes": ["Through its 1 P and 3 Se, La1 shares edges with 5 La, and corners with 10 La (La–P/Se–La 91 to 180°). Through its 3 Se, La2 shares edges with 3 La, and corners with 9 La (La–Se–La 92 to 180°). Through its 2 P and 3 Se, La3 shares edges with 8 La, and corners with 9 La (La–P/Se–La 91 to 180°). That count leaves out Sb.", "No lower state came from starting with parallel spins."], "on_the_method": {"known_error": "On compounds with a large volume per atom in our tests, it missed measured formation enthalpies by 0.06 eV per atom and volumes by 1.7% on average. Its competing phases and elements may have used any of our builds. Put on one zero, their energies agreed within 0.13 meV per atom in nine of ten, but about one magnetic run in fifty ended in another state."}}, "run_times": {"relaxation_and_ground_state": ["The learned potential PET-MAD, first guess at the structure, which DFT may not use (12 atoms): 11 s on 4 vCPUs (AMD EPYC).", "r²SCAN+rVV10 single point (12 atoms, 24 k-points, spin-polarised): 28 s on 4 vCPUs (AMD EPYC).", "r²SCAN+rVV10 single point, 4 runs (12 atoms): from 9 s (96 k-points, light settings) to 17 s (288 k-points) on 16 vCPUs (AMD EPYC), summing to 52 s.", "r²SCAN+rVV10 relaxation (12 atoms, 120 k-points, 5 steps): 20 s on 16 vCPUs (AMD EPYC).", "r²SCAN+rVV10 single point with band energies (12 atoms, 144 k-points, bands at 204 k-points): 26 s on 16 vCPUs (AMD EPYC).", "r²SCAN+rVV10 single point with density of states (12 atoms, 64 k-points, 512-point k-mesh for the density of states): 23 s on 16 vCPUs (AMD EPYC).", "r²SCAN+rVV10+SOC single point with density of states (12 atoms, 64 k-points, 512-point k-mesh for the density of states): 88 s on 16 vCPUs (AMD EPYC).", "Together these used 58 vCPU-minutes."]}}